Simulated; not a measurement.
{"formula": "LiCe2TiO6", "space_group": "P2_1/c", "property": "relaxed structure and formation energy", "method": {"name": "r²SCAN+U (U = 1 eV on Ce and 1.4 eV on Ti)", "program": "dft", "known_error": "On oxides and halides of Ce and uranium in our tests, it missed measured formation enthalpies by 0.04 eV per atom on average."}, "notes": ["A learned potential took the relaxation's first steps, and DFT finished it. No distortion of lower symmetry was looked for, except any that an order of spins or orbitals brings, so the crystal may be unstable against one.", "The hull is built from a list of measured and predicted phases of these elements, in the same method. Most of those were relaxed by a learned potential and then loosely by DFT, which in a few left the potential's cell as it was.", "The energies of the metals with a U, and of O₂, F₂ and Cl₂, each have a shift that is fitted to measured formation enthalpies.", "A label such as O1 counts that element's sites, in the structure's order.", "The formation energy is relative to bcc Li, Ce's fitted energy, Ti's fitted energy and O₂'s fitted energy.", "Our list of phases has no other structure of this formula, so none was compared.", "Its gap is called direct or indirect in the zone of the magnetic cell, which is twice as large as the crystal's primitive cell and folds its bands.", "In our tests on UO₂, CeO₂ and CeF₃, the gap in r²SCAN+U was about 1 to 3 eV too narrow (against the measured gaps in Chen and Kaltsoyannis, J. Phys. Chem. C 126, 11426, 2022; Lukens et al., Chemical Science, 2023; and Itoh et al., Journal of Luminescence, 2009).", "r²SCAN+U can choose the wrong magnetic order, or give one to a crystal that really has none."], "caution": "Some of these results are doubtful; see the notes after them.", "structure": {"cell": {"a": 5.404, "b": 5.686, "c": 9.36, "beta": 124.59}, "sites": [["Li", "2a", 0, 0, 0], ["Ce", "4e", 0.2316, 0.0648, 0.7483], ["Ti", "2d", 0.5, 0, 0.5], ["O", "4e", 0.1519, 0.1821, 0.4467], ["O", "4e", 0.2601, 0.7086, 0.4396], ["O", "4e", 0.3696, 0.04, 0.2592]], "relaxed_in": "r²SCAN+U (U = 1 eV on Ce and 1.4 eV on Ti)", "before_relaxation": {"source": "a calculated one from the Alexandria database", "space_group": "P2_1/c", "cell": {"a": 5.423, "b": 5.746, "c": 9.379, "beta": 124.48}, "sites": [["Li", "2a", 0, 0, 0], ["Ce", "4e", 0.2304, 0.0693, 0.7484], ["Ti", "2d", 0.5, 0, 0.5], ["O", "4e", 0.1475, 0.1787, 0.4451], ["O", "4e", 0.2611, 0.7068, 0.4363], ["O", "4e", 0.3748, 0.0441, 0.2586]]}}, "values": {"formation_energy_eV_per_atom": -3.436, "energy_above_hull_meV_per_atom": 46, "band_gap_eV": 0.06, "gap_is_direct": true, "least_direct_gap_eV": 0.06, "density_g_per_cm3": 6.05, "volume_Å3_per_atom": 11.84, "magnetic_order": "antiferromagnetic", "kind_of_order_is_decided_in_this_method": false, "net_moment_μB_per_formula_unit": 0.0, "dimensions_of_bonding": 3, "is_polar": false, "nearest_neighbours_Å": {"Ti–O": 1.95, "Li–O": 2.1, "Ce–O": 2.27}, "neighbours": {"Li": "6 O (2 at 2.10, 2 at 2.15 and 2 at 2.16 Å) [LiO₆ octahedron, angles 87 to 93°]", "Ce": "8 O at 2.27 to 2.76 Å [1 more O at 3.26 Å]", "Ti": "6 O (2 at 1.95, 2 at 1.96 and 2 at 1.98 Å) [TiO₆ octahedron]", "O1": "1 Ti at 1.95 Å, 1 Li at 2.16 Å and 3 Ce (1 at 2.30, 1 at 2.57 and 1 at 2.69 Å)", "O2": "1 Ti at 1.98 Å, 1 Li at 2.15 Å and 3 Ce (1 at 2.31, 1 at 2.55 and 1 at 2.76 Å)", "O3": "1 Ti at 1.96 Å, 1 Li at 2.10 Å and 2 Ce at 2.27 and 2.35 Å"}, "shortest_distances_of_other_pairs_Å": {"Li–Ce": 3.13, "Ce–Ti": 3.15, "Ce–Ce": 3.8, "Li–Ti": 3.85}, "lowest_mixture_of_other_formulas": [{"formula": "Ce2TiO5", "space_group": "Pnma", "share_of_atoms": 0.4, "formation_energy_eV_per_atom": -3.721, "structure_is_from": "the Materials Project"}, {"formula": "CeO2", "space_group": "Fm-3m", "share_of_atoms": 0.3, "formation_energy_eV_per_atom": -3.768, "structure_is_from": "the Materials Project"}, {"formula": "Li2TiO3", "space_group": "C2/c", "share_of_atoms": 0.3, "formation_energy_eV_per_atom": -2.877, "structure_is_from": "the Materials Project"}], "energy_above_that_mixture_meV_per_atom": 46}, "notes_on_the_results": {"notes": ["Through its 6 O, Li shares faces with 2 Ce, edges with 4 Ce, and corners with 2 Ce and 6 Ti. Through its 8 O, Ce shares faces with 1 Li and 1 Ti, edges with 2 Li, 4 Ce and 2 Ti, and corners with 1 Li, 6 Ce and 1 Ti. Through its 6 O, Ti shares faces with 2 Ce, edges with 4 Ce, and corners with 6 Li and 2 Ce.", "The magnetic order is undecided, since the lowest states are too close to rank with confidence.", "Occupations of the f and d shells' natural orbitals, out of 1 for each spin, with U = 1 eV on Ce and 1.4 eV on Ti: Ce, majority 0.53, 0.06, 0.05, 0.04, 0.03, 0.02 × 2 and minority 0.05, 0.04 × 2, 0.03, 0.02 × 2, 0.01; Ti, 0.30 × 2, 0.18, 0.17, 0.16 in both spins.", "The electrons with a U may settle in several states, and this is the lowest that a search found in this cell. The orbitals with a U have less symmetry than the starting structure, and the atoms were free to follow. The moment on Ce is the spin alone, without the orbital moment, which opposes the spin and is usually larger."]}, "run_times": {"relaxation_and_ground_state": ["The learned potential PET-MAD, first guess at the structure, which DFT may not use (20 atoms): 14 s on 4 vCPUs (Intel Xeon).", "r²SCAN+U single point, 3 runs (20 atoms): from 33 s (72 k-points, light settings) to 3.0 min (48 k-points, spin-polarised) on 4 vCPUs (Intel Xeon), summing to 5.2 min.", "r²SCAN+U single point, 21 runs (spin-polarised): from 26 s (20 atoms, 96 k-points, light settings) to 16 min (40 atoms, 48 k-points, light settings) on 16 vCPUs, summing to 97 min.", "r²SCAN+U single point, 2 runs (40 atoms, 240 k-points, spin-polarised): 10 min to 1.7 h each on 32 vCPUs (Intel Xeon).", "r²SCAN+U search for the lowest filling of the orbitals (20 atoms, 12 k-points, spin-polarised, light settings): 3.4 min on 4 vCPUs (Intel Xeon).", "r²SCAN+U search for the lowest filling of the orbitals (40 atoms, 8 k-points, spin-polarised, light settings): 6.3 min on 16 vCPUs (Intel Xeon).", "r²SCAN+U relaxation (20 atoms, 168 k-points, spin-polarised, 8 steps): 4.8 min on 16 vCPUs (Intel Xeon).", "r²SCAN+U relaxation, 2 runs (40 atoms, 96 k-points, spin-polarised, 8 steps): 17 to 77 min each on 32 vCPUs (Intel Xeon).", "r²SCAN+U relaxation, with its SCF unconverged, 2 runs (40 atoms, 96 k-points, spin-polarised): 3.3 to 11 min each on 16 vCPUs (Intel Xeon).", "r²SCAN+U single point, with its SCF unconverged (40 atoms, 240 k-points, spin-polarised): 11 min on 32 vCPUs (Intel Xeon).", "r²SCAN+U single point with band energies, 2 runs (40 atoms, 240 k-points, spin-polarised): 27 min (bands at 22 k-points) and 69 min (bands at 220 k-points) on 16 vCPUs (Intel Xeon).", "Together these used 174 vCPU-hours."]}}